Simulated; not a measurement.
{"formula": "Be4B", "space_group": "P4/nmm", "property": "electric field gradients and quadrupole couplings", "method": {"name": "r²SCAN", "program": "dft", "known_error": "In our tests on 74 crystals, 83 quadrupole couplings of various elements lay typically 10% from the measured ones, and within 25% four times in five, though small ones can be far off."}, "notes": ["The gradients are for atoms at rest. Vzz is the tensor's principal value of largest size. A coupling is the size of eQVzz/h, for the isotope's tabulated quadrupole moment Q (Stone, IAEA, INDC(NDS)-0833, 2021). A site's number counts its element's sites in the structure's order."], "caution": "Some of these results are doubtful; see the notes after them.", "values": {"sites": {"Be1": {"Vzz_1e21_V_per_m2": -0.11, "asymmetry": 0.0, "isotope": "9Be", "quadrupole_coupling_size_MHz": 0.139, "highest_NQR_line_MHz": 0.07}, "Be2": {"Vzz_1e21_V_per_m2": -0.07, "asymmetry": 0.0, "isotope": "9Be", "quadrupole_coupling_size_MHz": 0.087, "highest_NQR_line_MHz": 0.044}, "Be3": {"Vzz_1e21_V_per_m2": -0.32, "asymmetry": 0.99, "isotope": "9Be", "quadrupole_coupling_size_MHz": 0.405, "highest_NQR_line_MHz": 0.233}, "B": {"Vzz_1e21_V_per_m2": 0.52, "asymmetry": 0.0, "Vzz_axis": "along c", "isotope": "11B", "quadrupole_coupling_size_MHz": 0.508, "highest_NQR_line_MHz": 0.254}}}, "structure": {"origin_choice": 2, "cell": {"a": 3.349, "c": 6.998}, "sites": [["Be", "2a", 0.75, 0.25, 0], ["Be", "2c", 0.25, 0.25, 0.4809], ["Be", "4f", 0.75, 0.25, 0.3051], ["B", "2c", 0.25, 0.25, 0.1693]], "relaxed_in": "r²SCAN", "starting_structure": "a measured one from the Crystallography Open Database"}, "ground_state": {"method": "r²SCAN", "program": "dft", "energy_above_hull_meV_per_atom": 16, "magnetic_order": "none"}, "notes_on_the_results": {"notes": ["By Löwdin's projections, B's p orbital along the axis of Vzz holds 0.85 electrons, and the two across it 0.93 each on average. These counts move charge from anions to cations, so they compare only between sites with like neighbours, and to about 0.03 electron. In our tests an imbalance of under 0.2 electron followed the gradient poorly.", "At Be1, Be2 and Be3, a coarser mesh of k-points may change the gradient by up to a quarter, or by 0.04 × 10²¹ V/m² where it is small.", "Where the asymmetry is near 1, Vzz's sign and axis say little."]}, "run_times": {"this_property": ["r²SCAN single point with electric field gradients (10 atoms, 5,054 k-points): 5 s on 16 vCPUs (AMD EPYC).", "r²SCAN single point with electric field gradients (10 atoms, 2,352 k-points): 9 s on 4 vCPUs (AMD EPYC).", "r²SCAN single point (10 atoms, 1,152 k-points): 8 s on 4 vCPUs (AMD EPYC).", "Together these used 2.5 vCPU-minutes."]}}